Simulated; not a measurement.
{"formula": "CsCuCoBr5", "space_group": "P-1", "property": "electric field gradients and quadrupole couplings", "method": {"name": "r²SCAN+U+rVV10 (U = 2.3 eV on Co)", "program": "dft", "known_error": "In our tests on 74 crystals, none a known magnet or with a U, 83 quadrupole couplings lay typically 10% from the measured ones, but small ones can be far off, and in four salts with nearly degenerate d orbitals Fe's Mössbauer splittings were mostly 1.6 to 3 times too large."}, "notes": ["The gradients are for atoms at rest. Vzz is the tensor's principal value of largest size. A coupling is the size of eQVzz/h, for the isotope's tabulated quadrupole moment Q (Stone, IAEA, INDC(NDS)-0833, 2021). A site's number counts its element's sites in the structure's order.", "The gradients are those of the magnetic state, whose order, uneven filling of the orbitals or slight distortion can give a site a gradient or an asymmetry that the structure's symmetry forbids. Where it makes a site's atoms differ, the largest is given. An NQR line leaves out the hyperfine field of that order, which would split it.", "The remaining notes are on the crystal's structure and ground state.", "r²SCAN binds monovalent Cu in halides too weakly against divalent Cu and the metal, by 0.3 to 0.5 eV for each Cu atom in our tests against measurement. So it makes the real CuCl, CuBr and CuI unstable, and halides with less Cu too stable.", "r²SCAN+U+rVV10 can choose the wrong magnetic order, or give one to a crystal that really has none.", "With a U, an order of the d orbitals can distort a crystal far more than it really does."], "caution": "Some of these results are doubtful; see the notes after them.", "structure": {"cell": {"a": 7.284, "b": 7.465, "c": 9.776, "alpha": 98.21, "beta": 109.15, "gamma": 105.08}, "sites": [["Cs", "2i", 0.2957, 0.6123, 0.3396], ["Cu", "1a", 0, 0, 0], ["Cu", "1b", 0, 0, 0.5], ["Co", "2i", 0.345, 0.74, 0.8185], ["Br", "2i", 0.162, 0.072, 0.3279], ["Br", "2i", 0.1615, 0.7494, 0.9855], ["Br", "2i", 0.2058, 0.4295, 0.6519], ["Br", "2i", 0.3133, 0.2522, 0.0267], ["Br", "2i", 0.328, 0.9648, 0.6646]], "relaxed_in": "r²SCAN+U+rVV10 (U = 2.3 eV on Co)", "starting_structure": "a calculated one from the Alexandria database"}, "values": {"sites": {"Cs": {"Vzz_1e21_V_per_m2": 3.62, "asymmetry": 0.77, "isotope": "133Cs", "quadrupole_coupling_size_MHz": 0.3, "highest_NQR_line_MHz": 0.06}, "Cu1": {"Vzz_1e21_V_per_m2": -12.8, "asymmetry": 0.03, "Vzz_axis": "at 90° to its shortest bond (to Br)", "isotope": "63Cu", "quadrupole_coupling_size_MHz": 68.2, "highest_NQR_line_MHz": 34.1}, "Cu2": {"Vzz_1e21_V_per_m2": -9.56, "asymmetry": 0.06, "Vzz_axis": "at 89° to its shortest bond (to Br)", "isotope": "63Cu", "quadrupole_coupling_size_MHz": 50.9, "highest_NQR_line_MHz": 25.4}, "Co": {"Vzz_1e21_V_per_m2": 1.2, "asymmetry": 0.37, "isotope": "59Co", "quadrupole_coupling_size_MHz": 12.2, "highest_NQR_line_MHz": 2.57}, "Br1": {"Vzz_1e21_V_per_m2": 31.0, "asymmetry": 0.23, "isotope": "79Br", "quadrupole_coupling_size_MHz": 231, "highest_NQR_line_MHz": 117}, "Br2": {"Vzz_1e21_V_per_m2": 26.0, "asymmetry": 0.81, "isotope": "79Br", "quadrupole_coupling_size_MHz": 194, "highest_NQR_line_MHz": 107}, "Br3": {"Vzz_1e21_V_per_m2": 23.2, "asymmetry": 0.27, "isotope": "79Br", "quadrupole_coupling_size_MHz": 173, "highest_NQR_line_MHz": 87.5}, "Br4": {"Vzz_1e21_V_per_m2": 27.9, "asymmetry": 0.81, "isotope": "79Br", "quadrupole_coupling_size_MHz": 208, "highest_NQR_line_MHz": 115}, "Br5": {"Vzz_1e21_V_per_m2": 27.2, "asymmetry": 0.69, "isotope": "79Br", "quadrupole_coupling_size_MHz": 203, "highest_NQR_line_MHz": 109}}}, "ground_state": {"method": "r²SCAN+U+rVV10", "program": "dft", "energy_above_hull_meV_per_atom": 46, "magnetic_order": "ferrimagnetic", "kind_of_order_is_decided_in_this_method": false}, "notes_on_the_results": {"notes": ["By Löwdin's projections, Cu1's d orbitals hold 9.50 electrons, and dxy + dx²−y² − (dxz + dyz)/2 − dz² is −0.43, with z along the axis of Vzz; Cu2's d orbitals hold 9.51 electrons, and dxy + dx²−y² − (dxz + dyz)/2 − dz² is −0.42, with z along the axis of Vzz. These counts move charge from anions to cations, so they compare only between sites with like neighbours, and to about 0.03 electron. A positive imbalance makes Vzz more positive, but uneven p orbitals, which aren't counted, often outweigh it.", "Where the asymmetry is near 1, Vzz's sign and axis say little.", "The remaining notes are on the crystal's structure and ground state.", "The crystal's relaxation moved far from the starting structure.", "The crystal's relaxation began in space group C2/c with 16 atoms in the primitive cell, and didn't keep that symmetry.", "The magnetic order is undecided, since the order that was lowest in rougher runs has no final run on this structure.", "The pattern of the opposed spins is in doubt, since the order that was lowest in rougher runs seems to lack a change of structure by which the ground state gained.", "The electrons with a U may settle in several states, and this is the lowest that a search found in this cell.", "The crystal has moments on Cu, which has no U, and in our tests on such compounds so narrow a gap in r²SCAN+U+rVV10 was typically a seventh of HSE06's."]}, "run_times": {"this_property": ["r²SCAN+U+rVV10 single point with electric field gradients (16 atoms, 80 k-points, spin-polarised): 1.9 min on 16 vCPUs (Intel Xeon).", "r²SCAN+U+rVV10 single point (16 atoms, 80 k-points, spin-polarised): 1.7 min on 16 vCPUs (Intel Xeon).", "Together these used 58 vCPU-minutes."]}}